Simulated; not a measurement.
{"formula": "U3Rh4Sn13", "space_group": "Pm-3n", "property": "Mössbauer parameters", "of": {"nucleus": "119Sn"}, "method": {"name": "r²SCAN", "program": "dft", "known_error": "In our tests its isomer shifts missed 27 measured ones by 0.12 mm/s on average, and its splittings were typically a quarter off, and too large for tin(II)."}, "notes": ["The parameters are for atoms at rest. Velocities are for the γ ray of 23.87 keV. The splitting has the sign of eQVzz, for the excited level's tabulated quadrupole moment Q of −132 mb (Stone, IAEA, INDC(NDS)-0833, 2021). A site's number counts its element's sites in the structure's order.", "The hyperfine field rests on the calculated magnetic order, leaves out its orbital and dipolar parts, and isn't given as a value. At Sb in Pd₂MnSb it was 15% too large (Phys. Rev. C 13, OSTI 7362589).", "The isomer shift is against CaSnO₃ or SnO₂, from the density at the nucleus by a straight line that is fitted to the measured shifts of 27 sites. How well it ranks similar crystals hasn't been tested.", "Spin–orbit coupling is left out, which can move the gradients at and beside U and Sn. In our tests it moved some heavy elements' by next to nothing, and Bi's in Bi₂Se₃ by over half.", "The gradients are those of the magnetic state, whose order, uneven filling of the orbitals or slight distortion can give a site a gradient or an asymmetry that the structure's symmetry forbids.", "A range runs over a site's atoms, which the magnetic state makes differ.", "The remaining notes are on the crystal's structure and ground state.", "A partly filled 5f shell has several states in r²SCAN, and a calculation can end in one that is up to 0.1 eV per atom above the lowest, with another gap and another ranking of the magnetic orders. In our tests, r²SCAN's volumes for metals with moments on uranium ran from 4% too small to 7% too large.", "DFT can miss strong correlation in the 5f bands of uranium, so the real states at the Fermi level may be quite different.", "r²SCAN can give a metal moments that are too large, or that the real one lacks, and can choose the wrong order."], "caution": "Some of these results are doubtful; see the notes after them.", "values": {"sites": {"Sn1": {"isomer_shift_mm_per_s": {"from": 2.66, "to": 2.69}, "quadrupole_splitting_mm_per_s": null, "contact_hyperfine_field_T": null}, "Sn2": {"isomer_shift_mm_per_s": 2.05, "quadrupole_splitting_mm_per_s": {"from": -1.83, "to": -1.76}, "Vzz_1e21_V_per_m2": {"from": 19.9, "to": 20.9}, "asymmetry": {"from": 0.53, "to": 0.64}, "contact_hyperfine_field_T": null}}, "mean_isomer_shift_mm_per_s": 2.1}, "structure": {"cell": {"a": 9.707}, "sites": [["U", "6c", 0.25, 0, 0.5], ["Rh", "8e", 0.25, 0.25, 0.25], ["Sn", "2a", 0, 0, 0], ["Sn", "24k", 0, 0.1532, 0.3096]], "relaxed_in": "r²SCAN", "starting_structure": "a calculated one from the Materials Project"}, "ground_state": {"method": "r²SCAN", "program": "dft", "energy_above_hull_meV_per_atom": 15, "magnetic_order": "antiferromagnetic", "kind_of_order_is_decided_in_this_method": false}, "notes_on_the_results": {"notes": ["At Sn1 the quadrupole splitting comes out as 0.02 mm/s in size. That isn't given as a value, since a coarser mesh of k-points changes it by 0.08 mm/s.", "At Sn1 the calculation gives a contact hyperfine field of size 0.0 to 0.2 T.", "At Sn2, a coarser mesh of k-points changes the quadrupole splitting by 0.10 mm/s.", "At Sn2 the calculation gives a contact hyperfine field of size 2.3 to 7.1 T.", "By Löwdin's projections, Sn2's valence shell holds 1.40 s and 2.56 p electrons, of which the p orbital along the axis of Vzz holds 0.72 electrons, and the two across it 0.92 each on average. These counts move charge from anions to cations, so they compare only between sites with like neighbours, and to about 0.03 electron. In our tests an imbalance of under 0.2 electron followed the gradient poorly. In a few test crystals an s electron was worth about +3.6 mm/s of shift, and a p electron −0.4.", "The structure's symmetry would allow no gradient at Sn1, but the magnetic order, or a distortion too slight to be shown, breaks that symmetry.", "The remaining notes are on the crystal's structure and ground state.", "The ground state's moments on uranium are the spins alone, without the orbital moments that spin–orbit coupling brings. The real moments on uranium, and their order, may be quite different, and in many such metals they vanish.", "Relaxing the crystal in its magnetic order failed or led to another order, so its structure is not its own minimum.", "Its orders lie further apart than couplings of spins could put them, mostly by their fillings of the 5f orbitals, so the order is in doubt."]}, "run_times": {"this_property": ["r²SCAN single point with electric field gradients, with its SCF unconverged, 2 runs (80 atoms, 4×4×4 k-mesh, spin-polarised): 23 to 46 min each on 32 vCPUs (Intel Xeon).", "r²SCAN single point with electric field gradients, with its SCF unconverged, 2 runs (80 atoms, 3×3×3 k-mesh, spin-polarised): 25 to 36 min each on 16 vCPUs (Intel Xeon).", "r²SCAN single point with electric field gradients, 2 runs (80 atoms, spin-polarised): 2.9 h (4×4×4 k-mesh) and 3.2 h (3×3×3 k-mesh) on 32 vCPUs (Intel Xeon).", "r²SCAN single point, with its SCF unconverged (80 atoms, 4×4×4 k-mesh, spin-polarised): 2.9 h on 16 vCPUs (Intel Xeon).", "r²SCAN single point (80 atoms, 4×4×4 k-mesh, spin-polarised): 2.7 h on 32 vCPUs (Intel Xeon).", "Together these used 381 vCPU-hours."]}}